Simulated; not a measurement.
{"formula": "Pb2AcInTe4", "space_group": "I-4m2", "property": "band gap", "method": {"name": "HSE06, without phonons or spin–orbit coupling, but for the values that name the coupling", "program": "dft", "known_error": "In our tests on 27 semiconductors to which it gave under 1 eV, HSE06 missed the measured gap by 0.2 eV on average."}, "notes": ["HSE06's band edges were sought on its k-mesh, at points where the ground state's bands lie at or near their edges, and where its own levels pointed to a narrower gap. So a place that symmetry doesn't fix is usually taken from those bands, and is only rough.", "The change that spin–orbit coupling makes to the gap is from HSE06 made self-consistent with it.", "In our tests on 16 gaps under 4 eV, HSE06 with the coupling was 0.2 eV narrower than measured on average, and it can be 1 eV narrower in an ionic crystal.", "Coordinates of k are in the reciprocal axes of the conventional cell."], "caution": "Some of these results are doubtful; see the notes after them.", "structure": {"cell": {"a": 6.603, "c": 13.133}, "sites": [["Pb", "2a", 0, 0, 0], ["Pb", "2c", 0, 0.5, 0.25], ["In", "2b", 0, 0, 0.5], ["Ac", "2d", 0, 0.5, 0.75], ["Te", "4e", 0, 0, 0.248], ["Te", "4f", 0, 0.5, 0.0019]], "relaxed_in": "r²SCAN+rVV10", "starting_structure": "a calculated one from the Alexandria database"}, "values": {"band_gap_eV": 0.13, "gap_type": "indirect, but nearly direct", "valence_top_at": "near k = (0.57, 0.43, 0)", "conduction_bottom_at": "zone-boundary point k = (0.5, 0.5, 0)", "least_direct_gap_eV": 0.15, "least_direct_gap_at": "zone-boundary point k = (0.5, 0.5, 0)", "band_gap_with_spin_orbit_eV": 0.0}, "ground_state": {"method": "r²SCAN+rVV10", "program": "dft", "energy_above_hull_meV_per_atom": 63, "band_gap_eV": 0.0, "band_gap_with_spin_orbit_eV": 0.0, "magnetic_order": "none"}, "notes_on_the_results": {"notes": ["At their nearest, the two edges' k-points lie 0.09 Å⁻¹ apart.", "With the coupling, any gap is under 0.05 eV.", "The remaining notes are on the crystal's structure and ground state.", "The ground state's bands, in r²SCAN+rVV10, touch or overlap only slightly, and that functional can close a real gap.", "Spin–orbit coupling takes the ground state's density of states at the Fermi level from 0.03 to 0.05 per eV per atom."]}, "run_times": {"this_property": ["HSE06 single point with band energies, 3 runs (8 atoms, 75 k-points): from 47 s to 69 s (both of those: bands at 4 k-points) on 32 vCPUs (Intel Xeon), summing to 2.8 min.", "HSE06 single point with band energies, 3 runs (8 atoms, 32 k-points): from 37 s (bands at 4 k-points) to 65 s (bands at 5 k-points) on 16 vCPUs (Intel Xeon), summing to 2.8 min.", "HSE06+SOC single point with band energies (8 atoms, 32 k-points, bands at 1 k-point): 6.9 min on 32 vCPUs (Intel Xeon).", "Together these used 5.9 vCPU-hours."]}}